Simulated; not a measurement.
{"formula": "Hf2ON2", "space_group": "P1", "property": "refractive index and optical absorption", "method": {"name": "r²SCAN by independent particles, moved to HSE06's gap, without excitons, local fields, phonons or spin–orbit coupling", "program": "dft", "known_error": "In our tests on 54 crystals with direct gaps over 1.2 eV, it missed the refractive index measured below the gap by 3% on average, while Abbe numbers were about a quarter too high, and absorption near the edge was often only half the measured."}, "notes": ["The onsets share the error of HSE06's gap. In our tests on 150 semiconductors to which it gave 1 to 4 eV, HSE06 missed the measured gap by 0.3 eV on average, and was up to about 1 eV too narrow in ionic ones.", "The remaining notes are on the crystal's structure and ground state.", "The gap in r²SCAN is typically 20 to 30% too narrow, by our tests."], "caution": "The crystal's structure or ground state is in some doubt; see the notes after the results.", "structure": {"cell": {"a": 8.661, "b": 8.711, "c": 8.717, "alpha": 109.64, "beta": 109.39, "gamma": 109.21}, "sites": [["Hf", "1a", 0, 0, 0], ["Hf", "1a", 0.0004, 0.4891, 0.4971], ["Hf", "1a", 0.0378, 0.75, 0.2847], ["Hf", "1a", 0.2128, 0.4725, 0.2613], ["Hf", "1a", 0.2459, 0.7788, 0.0293], ["Hf", "1a", 0.2477, 0.2821, 0.5332], ["Hf", "1a", 0.2816, 0.0357, 0.7491], ["Hf", "1a", 0.4582, 0.2428, 0.216], ["Hf", "1a", 0.5003, 0.4999, 0.9976], ["Hf", "1a", 0.4997, 0.9983, 0.5094], ["Hf", "1a", 0.5442, 0.762, 0.7849], ["Hf", "1a", 0.7274, 0.9651, 0.2574], ["Hf", "1a", 0.7486, 0.7138, 0.4641], ["Hf", "1a", 0.7525, 0.2159, 0.9662], ["Hf", "1a", 0.7872, 0.5267, 0.7368], ["Hf", "1a", 0.9627, 0.2472, 0.709], ["O", "1a", 0.0088, 0.2332, 0.9636], ["O", "1a", 0.0318, 0.774, 0.5455], ["O", "1a", 0.4556, 0.7245, 0.9905], ["O", "1a", 0.4656, 0.5067, 0.2317], ["O", "1a", 0.5147, 0.043, 0.2674], ["O", "1a", 0.5388, 0.4933, 0.7712], ["O", "1a", 0.5467, 0.2777, 0.012], ["O", "1a", 0.9919, 0.7654, 0.0375], ["N", "1a", 0.0475, 0.538, 0.7741], ["N", "1a", 0.229, 0.9845, 0.9528], ["N", "1a", 0.2327, 0.2677, 0.7827], ["N", "1a", 0.2423, 0.2284, 0.2714], ["N", "1a", 0.2562, 0.0297, 0.4855], ["N", "1a", 0.2773, 0.5481, 0.5378], ["N", "1a", 0.277, 0.7249, 0.2557], ["N", "1a", 0.4877, 0.9578, 0.7306], ["N", "1a", 0.7237, 0.4488, 0.4601], ["N", "1a", 0.7255, 0.2746, 0.7409], ["N", "1a", 0.7387, 0.9641, 0.5113], ["N", "1a", 0.7629, 0.7714, 0.7281], ["N", "1a", 0.7716, 0.7326, 0.2219], ["N", "1a", 0.7752, 0.0127, 0.0477], ["N", "1a", 0.9544, 0.4648, 0.2275], ["N", "1a", 0.9684, 0.2264, 0.4557]], "relaxed_in": "r²SCAN", "starting_structure": "a calculated one from the Materials Project"}, "values": {"refractive_index_at_long_wavelengths": 2.49, "electronic_permittivity": 6.22, "refractive_index_at_589_nm": 2.6, "refractive_index_at_589_nm_by_polarisation": {"at 31° from c": 2.58, "at 27° from b": 2.59, "at 64° from b": 2.62}, "birefringence_at_long_wavelengths": 0.025, "birefringence_at_589_nm": 0.03, "abbe_number": 19, "onset_of_direct_absorption_at_1_per_μm_eV": 3.68, "onset_above_band_gap_eV": 0.66, "onset_of_direct_absorption_at_10_per_μm_eV": 4.09, "direct_absorption_at_589_nm_per_μm": 0, "efficiency_of_an_ideal_solar_cell_0.5_μm_thick_by_direct_absorption_percent": 1.0}, "ground_state": {"method": "r²SCAN", "program": "dft", "energy_above_hull_meV_per_atom": 13, "magnetic_order": "none"}, "notes_on_the_results": {"notes": ["Every transition is moved up by 0.74 eV, which makes the least direct gap 3.12 eV, as in HSE06. The band gap in HSE06 is 3.02 eV, and without phonons nothing is absorbed between the two.", "The transition across r²SCAN's least direct gap, at Γ, is weak: its Kane energy 2|p|²/m is 0.02 eV, as a mean over polarisations. The first transition at that point whose mean Kane energy is 1 eV or more lies 0.98 eV higher.", "Direct absorption that is under 1 per μm, but can still matter in a thick piece, begins at the least direct gap of 3.12 eV.", "Some polarisation reaches 1 per μm at 3.58 eV, and at 3.79 eV all of them do, a spread of 0.21 eV. The first polarisation lies at 59° from c and the last at 6° from a, 87° apart.", "Up to 10 eV, the mean ε₂, smoothed by 0.1 eV, has a peak of 7.2 at 5.2 eV.", "Sunlight (AM1.5G) offers 1.8 mA/cm² above the band gap of 3.02 eV, of which a film 500 nm thick on a mirror, with no reflection at its front, absorbs 0.4 by direct transitions. With only the radiative loss of a perfect absorber with that gap, a film's efficiency would be 1.0%.", "The remaining notes are on the crystal's structure and ground state.", "The crystal lies 13 meV per atom above another structure of this formula, one from the Materials Project in space group P1 too but with its atoms arranged differently."]}, "run_times": {"this_property": ["HSE06 single point with band energies (40 atoms, 3×3×3 k-mesh, bands at 8 k-points): 4.0 min on 32 vCPUs (Intel Xeon).", "r²SCAN single point with independent-particle optics (40 atoms, 48 k-points, 464 bands, k·p interpolation between the k-points): 7.1 min on 16 vCPUs (Intel Xeon).", "r²SCAN single point with independent-particle optics (40 atoms, 48 k-points, 1 k-point for the optics, 135 empty bands): 3.5 min on 16 vCPUs (Intel Xeon).", "Together these used 4.9 vCPU-hours."]}}